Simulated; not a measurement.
{"formula": "Ca2CuUS5", "space_group": "Cmc2_1", "property": "band gap", "method": {"name": "HSE06, without phonons or spin–orbit coupling", "program": "dft", "known_error": "We have no test on such magnets, and in our tests on four magnetic dioxides of actinides HSE06 missed the measured gap by 0.3 eV on average."}, "notes": ["Whether the gap is direct is judged in the zone of the magnetic cell, which is twice as large as the crystal's primitive cell and folds its bands.", "Spin–orbit coupling, which is left out, splits a partly filled f shell, and may change this gap markedly.", "The remaining notes are on the crystal's structure and ground state.", "A partly filled 5f shell has several states in r²SCAN, and a calculation can end in one that is up to 0.1 eV per atom above the lowest, with another gap and another ranking of the magnetic orders.", "The ground state's moments on uranium are the spins alone, without the orbital moments that spin–orbit coupling brings. The real moments on uranium, and their order, may be quite different, or they may vanish.", "r²SCAN puts the filled 5f levels of uranium too high and the empty ones too low, so the real gap may be much wider than r²SCAN's.", "r²SCAN can choose the wrong magnetic order, or give one to a crystal that really has none."], "caution": "The crystal's structure or ground state is in some doubt; see the notes after the results.", "structure": {"cell": {"a": 3.978, "b": 16.036, "c": 13.15}, "sites": [["Ca", "4a", 0, 0.0832, 0], ["Ca", "4a", 0, 0.0902, 0.2947], ["Cu", "4a", 0, 0.4184, 0.2464], ["U", "4a", 0, 0.214, 0.6344], ["S", "4a", 0, 0.0549, 0.6535], ["S", "4a", 0, 0.2728, 0.0016], ["S", "4a", 0, 0.2775, 0.2696], ["S", "4a", 0, 0.3758, 0.6451], ["S", "4a", 0, 0.4986, 0.3908]], "relaxed_in": "r²SCAN", "starting_structure": "a calculated one from the Alexandria database"}, "values": {"band_gap_eV": 1.55, "gap_type": "indirect", "least_direct_gap_eV": 1.66, "band_gap_with_spin_orbit_eV": null}, "ground_state": {"method": "r²SCAN", "program": "dft", "energy_above_hull_meV_per_atom": 46, "band_gap_eV": 0.63, "band_gap_with_spin_orbit_eV": 0.51, "magnetic_order": "antiferromagnetic"}, "notes_on_the_results": {"notes": ["HSE06 with spin–orbit coupling isn't set up here for magnets. The change that the coupling makes in r²SCAN would leave a gap of 1.43 eV, but what it does to this partly filled shell there needn't hold in HSE06.", "The remaining notes are on the crystal's structure and ground state.", "The ground state's band edges weren't searched for again with spin–orbit coupling, so its gap with that may be too wide."]}, "run_times": {"this_property": ["HSE06 single point with band energies, 2 runs (36 atoms, 12 k-points, bands at 6 k-points, spin-polarised): 24 to 44 min each on 32 vCPUs (Intel Xeon).", "PBEsol+U single point, 2 runs (36 atoms, 4 k-points, spin-polarised): 72 to 86 s each on 4 vCPUs (Intel Xeon).", "PBEsol+U search for the lowest filling of the orbitals (36 atoms, 4 k-points, spin-polarised, light settings): 2.7 min on 4 vCPUs (Intel Xeon).", "Together these used 36 vCPU-hours."]}}